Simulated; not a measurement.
{"formula": "ZrTiCu2", "space_group": "P4/mmm", "property": "optical response and colour of a metal", "method": {"name": "r²SCAN", "program": "dft", "known_error": "In our tests on 21 metals, its reflectance near 633 nm missed the measured one by 4 percentage points in the median, but by 19 to 28 in copper, TiN and AuAl₂, and in an earlier test by 38 in VN."}, "notes": ["The spectrum is that of independent particles, without local fields or spin–orbit coupling. The free electrons' damping isn't calculated, but taken as 0.1 eV. The transitions between bands are smeared by 0.1 eV, and their lifetimes, which would smooth peaks and dips, are left out.", "A reflectance is a flat surface's at normal incidence, and the colour is that of its mirror reflection in daylight. They and ε are means over polarisations. The film is free-standing and has that mean ε, and the sunlight is AM1.5G. The sphere is far smaller than the wavelength, and a value for a range is a mean over photon energy.", "r²SCAN puts the filled d bands of Cu too high, so any transitions from them begin too low, in a true metal by some tenths of an eV. These are the figures of the magnetic order that is given, and can change much with that order. The plasma energy and colour can be far off if the moments are false.", "The lowest plasmon is taken as the first energy at which ε₁ rises through zero with an ε₂ under 2, or under 5 if that zero is sharp. The strongest peak of energy loss can lie far higher. Over 8 eV ε₁ often grazes zero, so the plasmon can be many eV wide, and another zero could have counted. Its energy hasn't been tested against measurement.", "The remaining notes are on the crystal's structure and ground state.", "r²SCAN can give a metal moments that are too large, or that the real one lacks, and can choose the wrong order."], "values": {"unscreened_plasma_energy_of_free_electrons_eV": 3.97, "least_unscreened_plasma_energy_over_polarisations_eV": 3.03, "polarisation_of_plasmon_and_onset": "across c", "lowest_plasmon_eV": 14.61, "interband_onset_eV": null, "reflectance_percent": {"450 nm": 43, "550 nm": 51, "633 nm": 54, "650 nm": 54}, "permittivity_at_633_nm": {"ε1": -2.3, "ε2": 17}, "interband_ε2": {"0.5 eV": 63, "0.75 eV": 64, "1 eV": 40, "1.25 eV": 23, "1.5 eV": 19, "2 eV": 16, "3 eV": 11, "5 eV": 9.6}, "plasmonic_quality_−ε1/ε2_at_633_nm": 0.13, "colour_CIELAB": {"L*": 76, "a*": 1, "b*": 7, "C*": 7}, "sunlight_absorbed_by_an_opaque_piece_percent": 42, "daylight_through_a_10_nm_film_percent": 31, "width_of_hyperbolic_range_eV": 0.0, "absorption_of_a_small_sphere_in_water_um2_per_um3": {"400 to 700 nm": 19, "700 to 1350 nm": 6.2}, "mean_interband_ε2_from_800_to_2500_nm": 41}, "structure": {"cell": {"a": 3.132, "c": 6.447}, "sites": [["Zr", "1a", 0, 0, 0], ["Ti", "1b", 0, 0, 0.5], ["Cu", "2h", 0.5, 0.5, 0.2851]], "relaxed_in": "r²SCAN", "starting_structure": "a calculated one from the Alexandria database"}, "ground_state": {"method": "r²SCAN", "program": "dft", "energy_above_hull_meV_per_atom": 56, "magnetic_order": "ferromagnetic"}, "notes_on_the_results": {"notes": ["The free electrons' plasma energy is 3.97 eV (4.4 across c and 3.0 along c). The plasmon is given for light polarised across c, where the crystal conducts best. That polarisation's ε₁ first rises through zero at 2.52 eV, but with an ε₂ of 12 that is too damped to count as a plasmon. The lowest zero that is sharp, or has little loss, is the plasmon at 14.61 eV. By axis, the lowest plasmons are: none under 8 eV (a zero at 2.52 eV is too damped) across c and 7.71 eV (a zero at 0.32 eV is too damped) along c.", "Up to 8 eV, the mean ε₂ of the transitions between bands has a local peak of 69 at 0.6 eV. For light polarised across c, the ε₂ of the transitions between bands is already over 1 at 0.3 eV, the lowest energy that is looked at, so no onset is given. A clear window, in which it stays under 1 just above the plasmon, is looked for only where the plasmon lies under 5 eV.", "The absorption of a small sphere of it in water has no strong, clear peak between 0.5 and 5 eV, but rises to 51 μm² per μm³ by 5 eV. The sphere's plasmon needs ε₁ near −3.5 and a small ε₂.", "From 4.57 eV to 5.09 eV, ε₁ is negative for one polarisation and positive for another, and that is the widest of several such stretches. But to count as hyperbolic it has to be larger in size than ε₂ in both, and no such range is 0.05 eV wide. Within that stretch it comes nearest at 4.75 eV, where ε is −0.82 + 11i across c and 0.65 + 9.1i along c."]}, "run_times": {"this_property": ["r²SCAN single point with independent-particle optics (4 atoms, 3,456 k-points, 62 bands, k·p interpolation between the k-points, spin-polarised): 3.6 min on 4 vCPUs (Intel Xeon)."]}}